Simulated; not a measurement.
{"formula": "BaSe3", "space_group": "P-42_1m", "property": "surface energy and band edges", "of": {"face": "(1 0 0)", "termination": "Se, with BaSe at 1.40 Å beneath it as cut"}, "method": {"name": "r²SCAN+rVV10 on a slab, with HSE06 for the band edges that are marked so", "program": "dft", "known_error": "In our tests on ten faces, ionisation energies were on average 0.4 eV off in HSE06 and 0.8 in r²SCAN, and up to 1.1 and 1.7 too low (MgO), and seven faces' affinities 0.3 and 0.4 eV off on average, and up to 0.9 and 1.2; the surface energy is untested."}, "notes": ["The band edges are the crystal's own, and leave out the face's states in the gap.", "The cut breaks 19.4 Ba–Se (3.35 to 3.72 Å) bonds per nm², for the two new faces together.", "The slab is bare and stoichiometric. A learned potential (PET-OMat) chose its cut and starting positions, from which r²SCAN+rVV10 relaxed it, with its middle held. A reconstruction may have been missed.", "The remaining notes are on the crystal's structure and ground state.", "The gap in r²SCAN+rVV10 is typically 20 to 30% too narrow, by our tests."], "caution": "The crystal's structure or ground state is in some doubt; see the notes after the results.", "values": {"surface_energy_J_per_m2": 0.53, "ionisation_energy_eV": 5.63, "electron_affinity_eV": 4.31, "ionisation_energy_hse06_eV": 5.99, "electron_affinity_hse06_eV": 4.08, "gap_at_face_eV": 1.04, "filled_surface_states_above_valence_top_eV": 0.28, "tensile_surface_stress_averaged_over_directions_N_per_m": 0.4, "outer_atoms_move_out_from_slab_middle_A": {"Se": 0.05}}, "structure": {"cell": {"a": 7.297, "c": 4.233}, "sites": [["Ba", "2a", 0, 0, 0], ["Se", "2c", 0, 0.5, 0.1713], ["Se", "4e", 0.1917, 0.6917, 0.4848]], "relaxed_in": "r²SCAN+rVV10", "starting_structure": "a measured one from the Crystallography Open Database", "slab": {"atoms": 24, "thickness_A": 21.9, "surface_cell": {"a": 4.23, "b": 7.3, "gamma": 90.0}}}, "ground_state": {"method": "r²SCAN+rVV10", "program": "dft", "energy_above_hull_meV_per_atom": 0, "magnetic_order": "none"}, "notes_on_the_results": {"notes": ["The remaining notes are on the crystal's structure and ground state.", "Learned potentials relaxed some other structures of this formula and put them higher, and DFT didn't calculate them, so one may still be lower."]}, "run_times": {"this_property": ["The learned potential PET-OMat, first guess at the structure, which DFT may not use (8 atoms): 10 s on 4 vCPUs (AMD EPYC).", "The learned potential PET-OMat, screening and relaxations of candidate slabs, 4 runs (at most 128 atoms): from 24 s (1 face) to 4.2 min (12 faces) on 16 vCPUs (AMD EPYC), summing to 6.2 min.", "r²SCAN+rVV10 relaxation in a fixed cell, 8 runs (cell with vacuum): from 18 s (16 atoms, 12 k-points, 5 steps) to 41 s (40 atoms, 6 k-points, 6 steps) on 16 vCPUs (AMD EPYC), summing to 4.0 min.", "r²SCAN+rVV10 single point, 10 runs: from 13 s (8 atoms, 60 k-points) to 47 s (24 atoms, 16 k-points, cell with vacuum) on 4 vCPUs (AMD EPYC), summing to 5.0 min.", "r²SCAN+rVV10 single point, 5 runs (cell with vacuum): from 15 s (24 atoms, 15 k-points) to 34 s (40 atoms, 16 k-points) on 16 vCPUs (AMD EPYC), summing to 2.0 min.", "r²SCAN+rVV10 single point with band energies, 4 runs (cell with vacuum): from 31 s (40 atoms, 16 k-points, bands at 10 k-points) to 1.7 min (40 atoms, 9 k-points, bands at 16 k-points) on 16 vCPUs (AMD EPYC), summing to 4.1 min.", "r²SCAN+rVV10 single point with band energies, 2 runs (8 atoms, bands at 1 k-point): 10 s (45 k-points) and 12 s (64 k-points) on 4 vCPUs (AMD EPYC).", "HSE06 single point with band energies (8 atoms, 64 k-points, bands at 1 k-point): 35 s on 16 vCPUs (AMD EPYC).", "HSE06 single point, 4 runs (cell with vacuum): from 3.3 min (16 atoms, 6 k-points) to 15 min (24 atoms, 4 k-points) on 16 vCPUs (AMD EPYC), summing to 29 min.", "Together these used 13 vCPU-hours.", "These runs were for 4 cuts of its faces together."]}}